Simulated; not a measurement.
{"formula": "Mg2TaN3", "space_group": "C2/m", "property": "electronic permittivity and Born charges", "method": {"name": "HSE06 perturbation theory, with the ions held, on the structure from r²SCAN", "program": "dft", "known_error": "In our tests of HSE06 on 19 crystals without moments, the electronic permittivity was typically 2% from the measured one, and at worst 35% too low."}, "notes": ["The indices and the reflectance, at normal incidence, hold well below the gap and above the vibrations, and the polarisability is by Clausius and Mossotti's relation. A single permittivity is a mean over directions, and the single index and the reflectance follow from the mean electronic permittivity. The principal indices are listed lowest first, and the birefringence is their spread.", "Tensors have x along a and y in the plane of a and b, and a Born tensor is that of the atom at its site's listed position, with a row for each direction of the field. An element's sites are numbered in the structure's order.", "The structure's stability wasn't tested in HSE06.", "The values leave out spin–orbit coupling.", "The remaining notes are on the crystal's structure and ground state.", "The gap in r²SCAN is typically 20 to 30% too narrow, by our tests."], "values": {"electronic_permittivity": 6.83, "refractive_index": 2.61, "principal_refractive_indices": [2.405, 2.698, 2.724], "birefringence": 0.319, "reflectance_below_the_gap": 0.199, "electronic_polarisability_Å3_per_formula_unit": 9.83, "electronic_permittivity_tensor": [[7.42, 0, 0.07], [0, 7.28, 0], [0.07, 0, 5.79]], "born_charges_e": [{"site": "Mg1", "mean": 2.29, "tensor": [[1.48, 0, 0.03], [0, 2.37, 0], [0, 0, 3.01]]}, {"site": "Mg2", "mean": 1.82, "tensor": [[2.26, 0, 0.01], [0, 2.32, 0], [-0.05, 0, 0.88]]}, {"site": "Mg3", "mean": 2.27, "tensor": [[2.12, 0, -0.01], [0, 1.68, 0], [0, 0, 3.02]]}, {"site": "Ta", "mean": 6.53, "tensor": [[7.82, 0, 0.07], [0, 7.57, 0], [0.12, 0, 4.19]]}, {"site": "N1", "mean": -3.65, "tensor": [[-2.95, 0, -0.62], [0, -4.85, 0], [-0.55, 0, -3.14]]}, {"site": "N2", "mean": -3.6, "tensor": [[-4.43, -0.92, 0.27], [-0.82, -3.37, -0.53], [0.23, -0.47, -3.01]]}]}, "structure": {"cell": {"a": 5.35, "b": 9.251, "c": 5.352, "beta": 109.66}, "sites": [["Mg", "2a", 0, 0, 0], ["Mg", "2d", 0, 0.5, 0.5], ["Mg", "4g", 0, 0.3372, 0], ["Ta", "4h", 0, 0.168, 0.5], ["N", "4i", 0.2309, 0, 0.7377], ["N", "8j", 0.2478, 0.1742, 0.2672]], "relaxed_in": "r²SCAN", "starting_structure": "a guess, made by putting other elements into another crystal's structure, and relaxing or resizing it with learned potentials"}, "ground_state": {"method": "r²SCAN", "program": "dft", "energy_above_hull_meV_per_atom": 0, "magnetic_order": "none"}, "notes_on_the_results": {"notes": ["The field's k-mesh was a little too coarse. So the response is corrected by two thirds of the change that r²SCAN shows from that mesh to a converged one, since HSE06's electronic permittivity changed by about that share in our tests. Uncorrected, its mean is 6.64."]}, "run_times": {"this_property": ["HSE06 single point (12 atoms, 32 k-points): 16 s on 16 vCPUs (AMD EPYC).", "HSE06 DFPT permittivity and Born charges with their ground state (12 atoms, 32 k-points): 4.1 min on 16 vCPUs (AMD EPYC).", "r²SCAN DFPT permittivity and Born charges with their ground state (12 atoms, 32 k-points): 32 s on 4 vCPUs (AMD EPYC).", "r²SCAN DFPT permittivity and Born charges with their ground state (12 atoms, 5×5×5 k-mesh, 6×6×6 k-mesh for the field's response in a reduced basis): 80 s on 16 vCPUs (AMD EPYC).", "Together these used 94 vCPU-minutes."]}}